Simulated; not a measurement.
{"formula": "CrSiSe2F", "space_group": "P4/mmm", "property": "optical response and colour of a metal", "method": {"name": "r²SCAN", "program": "dft", "known_error": "In our tests on 21 metals, its reflectance near 633 nm missed the measured one by 4 percentage points in the median, but by 19 to 28 in copper, TiN and AuAl₂, and in an earlier test by 38 in VN."}, "notes": ["The spectrum is that of independent particles, without local fields or spin–orbit coupling. The free electrons' damping isn't calculated, but taken as 0.1 eV. The transitions between bands are smeared by 0.1 eV, and their lifetimes, which would smooth peaks and dips, are left out.", "A reflectance is a flat surface's at normal incidence, and the colour is that of its mirror reflection in daylight. They and ε are means over polarisations. The film is free-standing and has that mean ε, and the sunlight is AM1.5G. The sphere is far smaller than the wavelength, and a value for a range is a mean over photon energy.", "These are the figures of the magnetic order that is given, and can change much with that order. The plasma energy and colour can be far off if the moments are false.", "The lowest plasmon is taken as the first energy at which ε₁ rises through zero with an ε₂ under 2, or under 5 if that zero is sharp. The strongest peak of energy loss can lie far higher. Over 8 eV ε₁ often grazes zero, so the plasmon can be many eV wide, and another zero could have counted. Its energy hasn't been tested against measurement.", "The remaining notes are on the crystal's structure and ground state.", "Without a U, r²SCAN can turn an insulating sulfide or selenide with moments into a metal, as r²SCAN did GaV₄S₈ in our tests, though most such metals had no gap in HSE06 either.", "r²SCAN can give a metal moments that are too large, or that the real one lacks, and can choose the wrong order."], "caution": "The crystal's structure or ground state is in some doubt; see the notes after the results.", "structure": {"cell": {"a": 4.885, "c": 3.685}, "sites": [["Cr", "1a", 0, 0, 0], ["Si", "1d", 0.5, 0.5, 0.5], ["Se", "2e", 0, 0.5, 0.5], ["F", "1c", 0.5, 0.5, 0]], "relaxed_in": "r²SCAN", "starting_structure": "a calculated one from the Alexandria database"}, "values": {"unscreened_plasma_energy_of_free_electrons_eV": 4.08, "least_unscreened_plasma_energy_over_polarisations_eV": 2.66, "polarisation_of_plasmon_and_onset": "across c", "lowest_plasmon_eV": 16.5, "interband_onset_eV": null, "reflectance_percent": {"450 nm": 24, "550 nm": 27, "633 nm": 39, "650 nm": 40}, "permittivity_at_633_nm": {"ε1": -1.4, "ε2": 4.9}, "interband_ε2": {"0.5 eV": 51, "0.75 eV": 24, "1 eV": 18, "1.25 eV": 6.7, "1.5 eV": 4.1, "2 eV": 4.7, "3 eV": 4.3, "5 eV": 7.3}, "plasmonic_quality_−ε1/ε2_at_633_nm": 0.29, "colour_CIELAB": {"L*": 62, "a*": 11, "b*": 10, "C*": 15}, "sunlight_absorbed_by_an_opaque_piece_percent": 48, "daylight_through_a_10_nm_film_percent": 65, "width_of_hyperbolic_range_eV": 0.0, "absorption_of_a_small_sphere_in_water_um2_per_um3": {"400 to 700 nm": 27, "700 to 1350 nm": 13}, "mean_interband_ε2_from_800_to_2500_nm": 17}, "ground_state": {"method": "r²SCAN", "program": "dft", "energy_above_hull_meV_per_atom": 692, "magnetic_order": "antiferromagnetic", "kind_of_order_is_decided_in_this_method": false}, "notes_on_the_results": {"notes": ["The free electrons' plasma energy is 4.08 eV (4.6 across c and 2.7 along c). The plasmon is given for light polarised across c, where the crystal conducts best. That polarisation's ε₁ first rises through zero at 2.34 eV, but with an ε₂ of 4.7 that is too damped to count as a plasmon. With such a loss a zero counts only if its width is under a fifth of its energy, and this one's width is 1.13 eV. The lowest zero that is sharp, or has little loss, is the plasmon at 16.50 eV.", "Up to 8 eV, the mean ε₂ of the transitions between bands has a local peak of 9.0 at 4.4 eV. For light polarised across c, the ε₂ of the transitions between bands is already over 1 at 0.3 eV, the lowest energy that is looked at, so no onset is given. A clear window, in which it stays under 1 just above the plasmon, is looked for only where the plasmon lies under 5 eV.", "At 633 nm, by axis, ε is −3.4 + 5.7i across c and 2.6 + 3.2i along c. Depending on the polarisation, it reflects 50% across c and 16% along c, a contrast of 33 points by the unrounded values.", "Between 0.5 and 5 eV, a small sphere of it in water absorbs with its most prominent peak at 2.16 eV, where its cross-section for each volume is 36 μm² per μm³ and ε is −1.9 + 4.8i for the polarisation that absorbs most. By 5 eV that cross-section has risen further, to 48. The sphere's plasmon needs ε₁ near −3.5 and a small ε₂.", "From 5.05 eV to 7.19 eV, ε₁ is negative for one polarisation and positive for another, and that is the widest of several such stretches. But to count as hyperbolic it has to be larger in size than ε₂ in both, and no such range is 0.05 eV wide. Within that stretch it comes nearest at 6.48 eV, where ε is −0.74 + 5.5i across c and 2.8 + 4.1i along c.", "The remaining notes are on the crystal's structure and ground state.", "The magnetic order is undecided, since the lowest states are too close to rank with confidence."]}, "run_times": {"this_property": ["r²SCAN single point with independent-particle optics (10 atoms, 8×8×8 k-mesh, 121 bands, k·p interpolation between the k-points, spin-polarised): 56 s on 16 vCPUs (AMD EPYC)."]}}